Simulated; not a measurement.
{"formula": "SrYAuSi3", "space_group": "Fmmm", "property": "Mössbauer parameters", "of": {"nucleus": "197Au"}, "method": {"name": "r²SCAN", "program": "dft", "known_error": "Those of linear gold(I) were 11 to 38% too small, and those of square-planar gold(III) up to 1.9 mm/s off, most of all where the measured one is near zero."}, "notes": ["Spin–orbit coupling is left out, which can move the gradients at and beside Au. In our tests it moved some heavy elements' by next to nothing, and Bi's in Bi₂Se₃ by over half.", "The line was fitted to shifts from −1.47 to +2.45 mm/s, so one outside that range may be further off."], "values": {"sites": {"Au": {"isomer_shift_mm_per_s": null, "quadrupole_splitting_mm_per_s": 2.79, "Vzz_1e21_V_per_m2": 26.2, "asymmetry": 0.14, "Vzz_axis": "along b"}}}, "structure": {"cell": {"a": 8.25, "b": 8.677, "c": 14.389}, "sites": [["Sr", "8f", 0.25, 0.25, 0.25], ["Y", "8h", 0, 0.2409, 0], ["Au", "8i", 0, 0, 0.3355], ["Si", "8i", 0, 0, 0.1609], ["Si", "16n", 0.2468, 0, 0.08]], "relaxed_in": "r²SCAN", "starting_structure": "a calculated one from the Open Quantum Materials Database"}, "ground_state": {"method": "r²SCAN", "program": "dft", "energy_above_hull_meV_per_atom": 34, "magnetic_order": "none"}, "notes_on_the_results": {"notes": ["The parameters are for atoms at rest. Velocities are for the γ ray of 77.3 keV. The splitting has the sign of eQVzz, for the ground level's tabulated quadrupole moment Q of +547 mb (Stone, IAEA, INDC(NDS)-0833, 2021).", "At Au the isomer shift comes out as +4.15 mm/s.", "By Löwdin's projections in the DFT code, Au's d orbitals hold 9.55 electrons, and dxy + dx²−y² − (dxz + dyz)/2 − dz² is −0.08, with z along the axis of Vzz. These counts move charge from anions to cations, so they compare only between sites with like neighbours, and to about 0.03 electron. A positive imbalance makes Vzz more positive, but uneven p orbitals, which aren't counted, often outweigh it.", "The isomer shift is against a source in Pt, from the density at the nucleus by a straight line that is fitted to the measured shifts of 12 sites. It misses those by nearly a fifth of their range, so the shift isn't given as a value."]}, "run_times": {"this_property": ["r²SCAN single point with electric field gradients (12 atoms, 864 k-points): 68 s on 4 vCPUs (Intel Xeon).", "r²SCAN single point with electric field gradients on a coarser k-mesh as a check (12 atoms, 360 k-points): 23 s on 4 vCPUs (Intel Xeon).", "r²SCAN single point (12 atoms, 360 k-points): 13 s on 16 vCPUs (AMD EPYC).", "Together these used 9.5 vCPU-minutes."]}}